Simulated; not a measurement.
{"material": "amorphous Zr₆₃Zn₃₇ oxide", "nominal_atomic_percent": {"O": 61.98, "Zn": 14.07, "Zr": 23.95}, "how_its_cells_were_made": "The learned potential PET-MAD-S 1.6 cooled 6 melts of about 100 atoms (starting temperature 3400 to 4000 K) at 76 to 89 K/ps, with its pressure corrected to DFT's, to 45% of their starting temperature, and then to 300 K in a few ps. VASP, in r²SCAN+rVV10 without spin, then relaxed each glass's atoms and volume at 0 K. Springs kept the hot anions from pairing. So fast a quench leaves more disorder than a real glass has, and the composition may really crystallise or unmix.", "cell": "Number 3 of 6. One cell's values scatter about the glass's.", "atoms_in_the_cell": {"O": 62, "Zn": 14, "Zr": 24}, "structure": {"method": "A learned potential's quench, last relaxed in r²SCAN+rVV10 by our DFT code.", "cubic_cell_side_angstrom": 10.677, "positions_angstrom": {"O": [[9.45, 1.07, 6.78], [7.44, 3.12, 6.64], [0.83, 0.78, 3.76], [4.02, 4.77, 8.46], [5.12, 9.7, 10.32], [8.93, 5.94, 8.33], [1.41, 5.29, 8.73], [4.32, 6.34, 5.09], [4.92, 7.98, 2.96], [4.93, 4.55, 3.12], [1.07, 6.21, 0.46], [9.54, 6.58, 5.56], [1.13, 2.34, 6.72], [3.56, 2.12, 4.56], [7.34, 8.02, 10.64], [2.1, 4.78, 5.99], [6.13, 7.64, 8.18], [10.01, 4.18, 5.86], [5.88, 1.1, 7.0], [2.39, 5.63, 3.4], [1.73, 7.53, 5.27], [1.67, 2.48, 9.24], [2.2, 10.28, 5.77], [10.45, 6.12, 2.86], [10.03, 1.08, 10.22], [6.57, 6.03, 1.82], [8.88, 5.9, 0.29], [4.83, 9.76, 5.16], [5.25, 6.29, 10.35], [7.36, 7.87, 3.67], [3.49, 10.16, 7.94], [6.75, 6.52, 5.92], [3.5, 7.37, 7.91], [7.73, 5.01, 4.11], [4.12, 0.29, 2.23], [6.51, 1.0, 4.08], [8.32, 9.67, 8.76], [2.13, 0.18, 0.15], [8.44, 3.57, 1.91], [0.01, 8.89, 6.31], [1.82, 8.64, 2.73], [10.67, 3.76, 0.6], [6.62, 9.86, 1.69], [3.31, 4.9, 0.66], [6.87, 4.08, 10.35], [3.71, 2.25, 7.4], [0.82, 3.76, 3.74], [8.65, 0.94, 1.6], [0.77, 10.45, 8.31], [2.29, 2.71, 1.73], [4.72, 2.06, 9.74], [3.47, 7.93, 0.49], [5.83, 2.51, 1.7], [9.8, 9.29, 3.67], [7.6, 9.73, 5.69], [7.25, 1.1, 10.24], [4.92, 4.13, 6.13], [8.95, 1.8, 4.32], [1.43, 8.02, 9.17], [9.49, 3.35, 9.02], [6.55, 5.03, 7.96], [10.06, 9.08, 0.7]], "Zn": [[7.63, 2.12, 2.87], [7.17, 8.94, 7.37], [8.82, 8.23, 4.98], [3.15, 7.43, 3.77], [2.49, 1.26, 2.93], [4.68, 8.86, 8.7], [1.1, 1.91, 0.41], [2.91, 9.58, 1.38], [3.08, 0.99, 9.21], [0.76, 9.62, 10.12], [0.35, 7.68, 1.66], [9.69, 9.83, 7.52], [4.96, 1.87, 3.28], [9.8, 0.33, 2.88]], "Zr": [[1.87, 8.76, 7.35], [0.55, 5.7, 4.86], [5.43, 0.85, 0.46], [5.0, 6.14, 7.06], [6.09, 6.25, 3.97], [2.87, 6.44, 9.88], [5.53, 8.03, 0.93], [7.26, 6.14, 9.63], [10.63, 1.7, 8.33], [3.57, 4.29, 4.62], [8.58, 5.46, 2.31], [1.53, 4.59, 1.81], [5.6, 3.07, 7.87], [5.3, 4.49, 1.02], [0.93, 9.36, 4.48], [8.23, 5.13, 6.44], [8.29, 9.89, 0.14], [10.35, 5.18, 9.73], [7.62, 1.24, 5.89], [8.6, 2.57, 0.11], [6.22, 9.56, 3.77], [3.93, 0.57, 6.16], [2.37, 3.77, 7.75], [0.05, 2.45, 5.02]]}}, "density": {"method": "The volume that VASP's r²SCAN+rVV10 gave after the learned potential's quench.", "known_error": "It was 4% from the measured density (root mean square) in 45 oxide glasses and dense films.", "g_per_cm3": 5.59}, "thermal_conductivity": {"method": "Calculated by the harmonic theory of Allen and Feldman, in r²SCAN+rVV10 without spin, by our plane-wave PAW DFT code. That relaxed the cell's atoms again at its volume, to 0.003 eV/Å, and found its force constants by perturbation theory, at 500 eV and Γ. They were interpolated to 4×4×4 wavevectors, with the long-ranged forces of the Born charges. A mode's diffusivity sums its couplings to the others by the heat flux, and we gave that sum's delta function a Gaussian's standard deviation of 1.1 meV, which is four spacings of the lower half of the modes. The modes have Bose–Einstein statistics, and the structure is frozen at every temperature. Anharmonicity, the long free paths of sound waves, any electrons' heat and a film's interfaces are left out.", "known_error": "It usually reads low, and it failed its check on films. For about 55 bulk oxide glasses at room temperature, it gave a median 0.8 of the measured value, and 0.65 to 1.1 for eight in ten. About a quarter of those were measured as diffusivities, which we multiplied by our own heat capacities. For 19 oxide and nitride films the median was 0.8 too, but that range was 0.5 to 1.6, and it predicted the changes between one laboratory's films no better than assuming none. In–Zn and In–Ga–Zn oxides read 0.45 to 0.75, and no oxide of Hf or Zr could be checked. Other temperatures are nearly unchecked, and the cold values can be much lower still, as Si₃N₄'s was at 100 K.", "at_300_k_w_per_m_k": 0.949, "along_x_y_and_z_at_300_k_w_per_m_k": [0.97, 0.929, 0.946], "by_temperature_w_per_m_k": {"100 K": 0.47, "150 K": 0.66, "200 K": 0.793, "250 K": 0.885, "300 K": 0.949, "400 K": 1.03, "500 K": 1.07, "600 K": 1.09}}, "dielectric_response": {"method": "Perturbation theory in r²SCAN+rVV10 by our DFT code, on a shifted 2×2×2 mesh, with the ions' part from the harmonic modes at Γ. One soft mode can dominate that part in a cell.", "known_error": "These weren't themselves checked against measurements. In 356 oxide cells both constants were a median 2% above those of a method in VASP, whose static constant erred by about 25% against measured oxides. That one was 1.6 to 1.8 times too high for five of nine films with much La or Zr, and only 0.4 to 0.6 of the four highest measured constants, those of Nb₂O₅, SrTa₂O₆, LaLuO₃ and a bismuth borate.", "electronic_dielectric_constant": 4.57, "static_dielectric_constant": 20.9, "mean_born_charges_e": {"O": -2.47, "Zn": 2.19, "Zr": 5.1}}, "run_times": ["r²SCAN+rVV10 relaxation, perturbation theory with a field and Allen–Feldman sums in our DFT code (100 atoms): 617 s on 16 vCPUs (AMD EPYC)."]}